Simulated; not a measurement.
{"formula": "AmSi2O2N2", "space_group": "P1", "property": "magnetic ground state among collinear orders", "method": {"name": "r²SCAN", "program": "dft", "known_error": "On compounds of Ce, Yb and the actinides in our tests, it told rightly whether a magnet has a net moment or is an antiferromagnet in 29 of 41, and gave moments to 30 of 43 that have no magnetic order."}, "notes": ["The moments are spins alone, and a site's is that within a sphere whose radius is about 0.4 of its atom's shortest bond.", "A label such as Am1 counts that element's sites, in the structure's order.", "The values with spin–orbit coupling rest on a further run, with no atom moved and the spins started along c. All the others leave it out.", "Rough estimates, from structures that learned potentials relaxed, put some other structures of this formula higher, and DFT didn't calculate them.", "Nearly all the compounds of Am from which the hull is built are copies of like elements' compounds, so a missing competing phase is likelier than usual.", "A partly filled 5f shell has several states in r²SCAN, and a calculation can end in one that is up to 0.1 eV per atom above the lowest, with another gap and another ranking of the magnetic orders. In our tests against measurement, r²SCAN bound trivalent americium too weakly, by about 0.8 eV for each Am atom, and tetravalent by 0.4. So it can make americium divalent where it really isn't.", "The moments on americium are the spins alone, without the orbital moment. In trivalent americium, the usual kind, the orbital moment cancels the spin, so americium may really have no moment.", "r²SCAN puts the filled 5f levels of americium too high and the empty ones too low, so the real gap may be much wider than r²SCAN's.", "With spin–orbit coupling a gap in r²SCAN is usually too narrow, so it needn't be nearer the real one than the gap without."], "caution": "Some of these results are doubtful; see the notes after them.", "structure": {"cell": {"a": 7.104, "b": 7.302, "c": 7.253, "alpha": 88.71, "beta": 84.77, "gamma": 75.97}, "sites": [["Am", "1a", 0, 0, 0], ["Am", "1a", 0.0152, 0.0102, 0.5091], ["Am", "1a", 0.5213, 0.8995, 0.7472], ["Am", "1a", 0.5345, 0.9108, 0.2582], ["Si", "1a", 0.1473, 0.3575, 0.1837], ["Si", "1a", 0.2308, 0.3549, 0.7724], ["Si", "1a", 0.3507, 0.552, 0.4373], ["Si", "1a", 0.4349, 0.5556, 0.0235], ["Si", "1a", 0.6494, 0.3481, 0.6853], ["Si", "1a", 0.7398, 0.3527, 0.2733], ["Si", "1a", 0.8442, 0.5615, 0.9309], ["Si", "1a", 0.9327, 0.562, 0.5217], ["O", "1a", 0.2018, 0.1387, 0.2473], ["O", "1a", 0.2012, 0.1424, 0.7586], ["O", "1a", 0.3326, 0.7663, 0.5053], ["O", "1a", 0.3311, 0.7784, 0.0169], ["O", "1a", 0.7329, 0.1345, 0.7545], ["O", "1a", 0.751, 0.1296, 0.2627], ["O", "1a", 0.782, 0.7797, 0.9961], ["O", "1a", 0.8009, 0.7741, 0.5026], ["N", "1a", 0.0158, 0.5213, 0.7413], ["N", "1a", 0.138, 0.5146, 0.364], ["N", "1a", 0.2926, 0.4016, 0.991], ["N", "1a", 0.4171, 0.3894, 0.6131], ["N", "1a", 0.5193, 0.506, 0.2426], ["N", "1a", 0.6348, 0.5131, 0.8583], ["N", "1a", 0.7999, 0.3947, 0.4934], ["N", "1a", 0.9144, 0.4035, 0.1092]], "relaxed_in": "r²SCAN", "starting_structure": "a guess, made by putting other elements into another crystal's structure, with its cell estimated from like compounds, by learned potentials and a fit to DFT's volumes"}, "values": {"magnetic_order": "ferromagnetic", "kind_of_order_is_decided_in_this_method": false, "net_moment_μB_per_formula_unit": 7.0, "magnetisation_T": 0.9, "site_moments_μB": {"Am1": 6.2, "Am2": 6.22, "Am3": 6.22, "Am4": 6.19}, "with_spin_orbit": {"sizes_of_spin_moments_μB": {"Am": 6.02}, "net_spin_moment_μB_per_formula_unit": 6.86}, "without_it_on_the_same_k_points": {"sizes_of_spin_moments_μB": {"Am": 6.21}, "net_spin_moment_μB_per_formula_unit": 7.0}, "list_of_orders": [{"order": "parallel spins", "energy_meV_per_magnetic_atom": 0}, {"order": "spins opposed in none of the Am3–Am4 pairs at 3.54 Å, none of the Am1–Am4 pairs at 3.84 Å, none of the Am2–Am4 pairs at 3.87 Å and all of the Am2–Am3 pairs at 6.77 Å", "energy_meV_per_magnetic_atom": 0.4}, {"order": "spins opposed in none of the Am3–Am4 pairs at 3.54 Å, all of the Am1–Am4 pairs at 3.84 Å, none of the Am2–Am4 pairs at 3.87 Å and none of the Am2–Am3 pairs at 6.77 Å", "energy_meV_per_magnetic_atom": 0.8}, {"order": "spins opposed in all of the Am3–Am4 pairs at 3.54 Å, none of the Am1–Am4 pairs at 3.84 Å, none of the Am2–Am4 pairs at 3.87 Å and all of the Am2–Am3 pairs at 6.77 Å", "energy_meV_per_magnetic_atom": 14.8}]}, "ground_state": {"method": "r²SCAN", "program": "dft", "energy_above_hull_meV_per_atom": 0}, "notes_on_the_results": {"notes": ["By their coarse meshes of k-points, the list's energies can be several meV off.", "The magnetic order is undecided, since the lowest states are too close to rank with confidence. One of them has opposed spins and no net moment, and the values are for another.", "This is the lowest state found from 35 collinear starts. The list's distances and energies, per Am, are from rougher runs with fewer k-points, on the structure relaxed from parallel spins. With the full k-points, and relaxed only where that promised a gain, the best other state lies 0.4 meV per Am higher. The gap depends on the order: in r²SCAN and on the same k-points, another state, with opposed spins and no net moment, has a gap that is 0.13 eV wider. In the rougher runs, an opposed order at +2.1 meV per Am has a gap in r²SCAN that is 0.23 eV wider than parallel spins'. The list leaves out further states, from +0.8 up."]}}